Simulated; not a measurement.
{"formula": "Na4UO2(CO3)3", "space_group": "P-3c1", "property": "electric field gradients and quadrupole couplings", "method": {"name": "r²SCAN", "program": "dft", "known_error": "In our tests on 74 crystals, 83 quadrupole couplings of various elements lay typically 10% from the measured ones, and within 25% four times in five, though small ones can be far off."}, "notes": ["The gradients are for atoms at rest. Vzz is the tensor's principal value of largest size. A coupling is the size of eQVzz/h, for the isotope's tabulated quadrupole moment Q (Stone, IAEA, INDC(NDS)-0833, 2021). A site's number counts its element's sites in the structure's order. The gradients are calculated with harder PAW data than usual, which can change the gradients at elements other than U by about a tenth.", "Spin–orbit coupling is left out, which can move the gradients at and beside U. In our tests it moved some heavy elements' by next to nothing, and Bi's in Bi₂Se₃ by over half.", "The remaining notes are on the crystal's structure and ground state.", "Where empty 5f levels set the gap, that in r²SCAN can be far narrower than a hybrid functional's, and we haven't tested it against measurement.", "With spin–orbit coupling a gap in r²SCAN is usually too narrow, so it needn't be nearer the real one than the gap without."], "caution": "Some of these results are doubtful; see the notes after them.", "values": {"sites": {"Na1": {"Vzz_1e21_V_per_m2": -0.82, "asymmetry": 0.0, "isotope": "23Na", "quadrupole_coupling_size_MHz": 2.06, "highest_NQR_line_MHz": 1.03}, "Na2": {"Vzz_1e21_V_per_m2": -0.73, "asymmetry": 0.0, "isotope": "23Na", "quadrupole_coupling_size_MHz": 1.84, "highest_NQR_line_MHz": 0.919}, "Na3": {"Vzz_1e21_V_per_m2": 1.79, "asymmetry": 0.46, "isotope": "23Na", "quadrupole_coupling_size_MHz": 4.5, "highest_NQR_line_MHz": 2.33}, "U": {"Vzz_1e21_V_per_m2": 93.6, "asymmetry": 0.0, "Vzz_axis": "along c (towards a neighbouring O)"}, "C": {"Vzz_1e21_V_per_m2": 3.94, "asymmetry": 0.35}, "O1": {"Vzz_1e21_V_per_m2": 1.41, "asymmetry": 0.0, "isotope": "17O", "quadrupole_coupling_size_MHz": 0.873, "highest_NQR_line_MHz": 0.262}, "O2": {"Vzz_1e21_V_per_m2": 1.31, "asymmetry": 0.0, "isotope": "17O", "quadrupole_coupling_size_MHz": 0.812, "highest_NQR_line_MHz": 0.244}, "O3": {"Vzz_1e21_V_per_m2": -11.7, "asymmetry": 0.81, "isotope": "17O", "quadrupole_coupling_size_MHz": 7.26, "highest_NQR_line_MHz": 1.98}, "O4": {"Vzz_1e21_V_per_m2": 10.2, "asymmetry": 0.53, "isotope": "17O", "quadrupole_coupling_size_MHz": 6.32, "highest_NQR_line_MHz": 1.81}, "O5": {"Vzz_1e21_V_per_m2": 10.4, "asymmetry": 0.52, "isotope": "17O", "quadrupole_coupling_size_MHz": 6.46, "highest_NQR_line_MHz": 1.85}}}, "structure": {"cell": {"a": 9.31, "c": 12.814}, "sites": [["Na", "2a", 0, 0, 0.25], ["Na", "2b", 0, 0, 0], ["Na", "12g", 0.1277, 0.4359, 0.1248], ["U", "4d", "1/3", "2/3", 0.3702], ["C", "12g", 0.0749, 0.3275, 0.8717], ["O", "4d", "1/3", "2/3", 0.0131], ["O", "4d", "1/3", "2/3", 0.2272], ["O", "12g", 0.036, 0.2142, 0.6224], ["O", "12g", 0.0453, 0.4493, 0.8821], ["O", "12g", 0.1443, 0.3749, 0.3558]], "relaxed_in": "r²SCAN", "starting_structure": "a measured one from the Crystallography Open Database"}, "ground_state": {"method": "r²SCAN", "program": "dft", "energy_above_hull_meV_per_atom": 0, "magnetic_order": "none"}, "notes_on_the_results": {"notes": ["Where the asymmetry is near 1, Vzz's sign and axis say little.", "The remaining notes are on the crystal's structure and ground state.", "The ground state's band edges weren't searched for again with spin–orbit coupling, so its gap with that may be too wide."]}, "run_times": {"this_property": ["r²SCAN single point with electric field gradients (76 atoms, 48 k-points, 800 eV cutoff): 2.5 min on 16 vCPUs (Intel Xeon)."]}}